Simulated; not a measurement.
{"material": "Ag on InAlAs₂(110)", "family": "semiconductors under one contact", "design": {"semiconductor": "InAlAs2", "face": "(110)", "contact": "Ag"}, "name": "Ag on InAlAs₂(110)", "semiconductor": "InAlAs2", "semiconductor_face": "(110)", "contact": "Ag", "contact_structure": "fcc", "contact_space_group": "Fm-3m", "spin": "none, so any magnetic order is left out", "terminating_element": null, "segregated_element": null, "method": "Periodic cells of alternating semiconductor and contact, each with two interfaces and its own orientation of the contact, which takes the strain. The learned potential PET-MAD chose each cell's endings and arrangement. Our DFT code then relaxed all but the semiconductor's middle in r²SCAN (PAW, 480 eV). A barrier joins r²SCAN's Fermi level to the bulk's HSE06 band edges through the electrostatic potential in that middle, with spin–orbit coupling in the valence edge. It and the interface energy are means of the cell's two interfaces. The interface energy is against the bulk semiconductor and the strained contact, whose strain energy is the learned potential's, at the chemical potentials given, which are in the middle of any range that is left free, and against the pure element for any added atoms. That with no reservoir has each cell at the potentials that favour it least, of those that the two crystals allow with the difference between the two mixed elements held as given. A relaxation has settled once its forces are under 0.12 eV/Å and the next step promises under 0.03 eV, or once they are under 0.35 eV/Å and two steps have gained under 0.03 eV.", "check_against_measurements": {"summary": "The calculated electron barriers were compared with 84 published values, for cleanly laid metals and a few silicides on 16 semiconductors, and their difference between two semiconductors under one contact was 0.42 eV off (root mean square), or 0.38 eV without two partly finished cases. Diamond, SiC, GaN and ZnO were then set aside, as their barriers had been 0.6 to 1.2 eV off in separate checks of changing the contact, and on the other eleven it was 0.30 eV off, against 0.58 eV for predicting none, with barriers that were 0.16 eV too low on average, and nearly 0.4 eV on ZnS, ZnTe and CdTe. The difference between two contacts on one III–V crystal was worse than predicting none, and so was that between two nitrides or other such compounds on Si or Ge. On Ge, counting a later comparison, six of the seven contacts that were calculated under 0.35 eV measure 0.49 to 0.60. The ordered alloys, InAs, GaSb, AlSb, AlP, BP, BAs, BeTe, CdSe, the polar faces of CdS, compound contacts on any of these but Si and Ge, hole barriers, interface energies and the effect of changing the face are unchecked.", "properties": {"electron barrier": {"bar": "missed, with an error in a change of 0.42 eV, against a bar of 0.40 and 1.50 for predicting no change, once two partly finished cases are counted", "least_change_taken_as_resolved": "0.45 eV"}}, "failed": {"a barrier's change between two contacts on one III–V crystal": "an error in a change of 0.22 eV, against a bar of 0.40 and 0.17 for predicting no change", "a barrier's change between two nitrides or other such compounds on Si or Ge": "an error in a change of 0.36 eV, against a bar of 0.40 and 0.26 for predicting no change"}}, "notes": ["arsenic's chemical potential is against its layers as r²SCAN relaxed them, which lie much further apart than in grey arsenic", "every interface is clean and at 0 K; the search lets the outer 3 to 4 Å of each crystal mix, which for a reactive metal can take up most or all of the contact, as that may be only 11 Å thick", "the search is short and can miss the lowest arrangement, and the barriers have no image lowering or band bending", "the k-mesh is shifted to leave out the zone's centre, so states at a band's very edge aren't sampled; a negative barrier means that the Fermi level lies in the band, and its size is rough", "VASP supplied the band edges' small steps from the k-mesh to the true extrema, and the spin–orbit shift", "the two mixed elements' chemical potentials differ as the energies of formation of InAs and AlAs do, or as nearly as the contact allows", "InAlAs₂ is an ordered crystal, which stands for the alloy with equal parts"], "electron_barrier_eV": 0.69, "hole_barrier_eV": 0.67, "hse06_band_gap_eV": 1.36, "interface_energy_J_per_m2": 0.75, "interface_energy_with_no_reservoir_J_per_m2": 0.76, "values_are": "means over the cells", "cells_without_a_result": 0, "barrier_standard_error_eV": 0.07, "barrier_standard_error_is": "from the 0.14 eV by which such a contact's cells usually scatter", "chemical_potentials_against_the_elements_eV": {"In": -0.37, "Al": -0.85, "As": -0.37, "Ag": 0.0}, "cells": [{"contact_face": "(110)", "contact_strains_percent": [1.6, 1.2], "area_angstrom2": 49.0, "formula": "Ag32Al12As26In14", "electron_barrier_eV": 0.71, "hole_barrier_eV": 0.65, "interface_energy_J_per_m2": 0.7, "k_mesh": [4, 4, 1], "largest_force_eV_per_angstrom": 0.034, "relaxation_settled": true, "thickest_mixed_layer_angstrom": 0.0, "contact_atoms": 32, "contact_atoms_over_3.6_angstrom_from_the_semiconductors": 20, "structure_from_the_learned_potential": {"lattice_angstrom": [[4.156, 5.901, 0.0], [-4.156, 5.901, 0.0], [-0.013, -0.057, 38.732]], "species": ["Ag", "Ag", "Ag", "Ag", "Ag", "Ag", "Ag", "Ag", "Ag", "Ag", "In", "In", "As", "As", "As", "As", "Al", "Al", "As", "As", "In", "In", "Al", "Al", "As", "As", "As", "As", "In", "In", "Al", "As", "Al", "As", "As", "As", "In", "In", "Al", "As", "Al", "As", "As", "As", "In", "In", "Al", "As", "Al", "As", "As", "As", "In", "In", "Al", "Al", "As", "As", "As", "As", "In", "In", "Ag", "Ag", "Ag", "Ag", "Ag", "Ag", "Ag", "Ag", "Ag", "Ag", "Ag", "Ag", "Ag", "Ag", "Ag", "Ag", "Ag", "Ag", "Ag", "Ag", "Ag", "Ag"], "cartesian_positions_angstrom": [[1.163, 6.371, -17.582], [-2.992, 6.371, -17.582], [1.154, 3.428, -17.479], [1.154, 9.329, -17.478], [-0.973, 7.88, -16.113], [-0.973, 1.978, -16.113], [-0.896, 4.905, -16.065], [3.259, 4.905, -16.064], [1.153, 6.459, -14.78], [-3.002, 6.459, -14.78], [2.074, 8.828, -13.657], [-2.082, 8.828, -13.657], [0.009, 4.545, -13.457], [0.009, 10.446, -13.457], [2.087, 7.254, -11.483], [-2.069, 7.254, -11.483], [0.0, 5.906, -11.39], [0.0, 11.807, -11.39], [0.006, 4.557, -9.329], [0.006, 10.458, -9.329], [-2.072, 8.857, -9.378], [2.083, 8.857, -9.378], [0.002, 11.807, -7.26], [0.002, 5.906, -7.26], [2.08, 7.252, -7.286], [-2.076, 7.252, -7.286], [0.0, 10.455, -5.194], [0.0, 4.554, -5.194], [2.078, 2.951, -5.194], [2.078, 8.852, -5.194], [4.156, 5.901, -3.117], [-2.078, 7.249, -3.117], [0.0, 5.901, -3.117], [2.078, 7.249, -3.117], [0.0, 10.455, -1.039], [0.0, 4.554, -1.039], [2.078, 2.951, -1.039], [2.078, 8.852, -1.039], [4.156, 5.901, 1.039], [-2.078, 7.249, 1.039], [0.0, 5.901, 1.039], [2.078, 7.249, 1.039], [0.0, 10.455, 3.117], [0.0, 4.554, 3.117], [2.078, 2.951, 3.117], [2.078, 8.852, 3.117], [4.156, 5.901, 5.194], [-2.078, 7.249, 5.194], [0.0, 5.901, 5.194], [2.078, 7.249, 5.194], [-0.001, 10.447, 7.257], [-0.001, 4.546, 7.257], [2.076, 8.844, 7.293], [-2.08, 8.844, 7.293], [-0.01, 11.798, 9.314], [-0.011, 5.896, 9.314], [2.075, 7.244, 9.401], [-2.08, 7.244, 9.401], [-0.008, 10.428, 11.374], [-0.01, 4.526, 11.374], [-2.101, 8.809, 11.582], [2.054, 8.808, 11.582], [-3.013, 6.436, 12.699], [1.144, 6.433, 12.699], [-0.909, 10.77, 13.979], [-0.91, 4.871, 13.979], [-0.982, 7.847, 14.033], [-0.984, 1.946, 14.034], [1.14, 3.387, 15.393], [1.14, 9.288, 15.396], [-3.007, 6.328, 15.5], [1.149, 6.328, 15.5], [-0.931, 4.832, 16.86], [-0.912, 7.81, 16.89], [-0.932, 10.733, 16.86], [-0.912, 1.908, 16.89], [-2.997, 6.311, 18.325], [1.157, 3.37, 18.323], [1.159, 6.312, 18.325], [1.157, 9.272, 18.324], [-0.911, 1.901, 19.761], [-0.931, 4.824, 19.788], [-0.911, 7.802, 19.761], [-0.931, 10.725, 19.788]]}, "structure_relaxed_in_r2scan": {"lattice_angstrom": [[4.156, 5.901, 0.0], [-4.156, 5.901, 0.0], [-0.029, -0.059, 38.65]], "species": ["Ag", "Ag", "Ag", "Ag", "Ag", "Ag", "Ag", "Ag", "Ag", "Ag", "In", "In", "As", "As", "As", "As", "Al", "Al", "As", "As", "In", "In", "Al", "Al", "As", "As", "As", "As", "In", "In", "Al", "As", "Al", "As", "As", "As", "In", "In", "Al", "As", "Al", "As", "As", "As", "In", "In", "Al", "As", "Al", "As", "As", "As", "In", "In", "Al", "Al", "As", "As", "As", "As", "In", "In", "Ag", "Ag", "Ag", "Ag", "Ag", "Ag", "Ag", "Ag", "Ag", "Ag", "Ag", "Ag", "Ag", "Ag", "Ag", "Ag", "Ag", "Ag", "Ag", "Ag", "Ag", "Ag"], "cartesian_positions_angstrom": [[1.176, 6.38, -17.567], [-2.98, 6.38, -17.567], [1.168, 3.438, -17.471], [1.168, 9.34, -17.471], [-0.964, 7.878, -16.125], [-0.964, 1.976, -16.125], [-0.89, 4.913, -16.086], [3.266, 4.913, -16.086], [1.16, 6.474, -14.777], [-2.995, 6.474, -14.777], [2.076, 8.817, -13.66], [-2.079, 8.817, -13.66], [0.012, 4.548, -13.475], [0.012, 10.45, -13.475], [2.081, 7.243, -11.458], [-2.075, 7.243, -11.458], [-0.006, 5.893, -11.397], [-0.006, 11.794, -11.397], [0.004, 4.553, -9.329], [0.004, 10.454, -9.329], [-2.073, 8.852, -9.378], [2.083, 8.852, -9.378], [0.001, 11.807, -7.263], [0.001, 5.906, -7.263], [2.079, 7.257, -7.284], [-2.076, 7.257, -7.284], [0.0, 10.455, -5.194], [0.0, 4.554, -5.194], [2.078, 2.951, -5.194], [2.078, 8.852, -5.194], [4.156, 5.901, -3.117], [-2.078, 7.249, -3.117], [0.0, 5.901, -3.117], [2.078, 7.249, -3.117], [0.0, 10.455, -1.039], [0.0, 4.554, -1.039], [2.078, 2.951, -1.039], [2.078, 8.852, -1.039], [4.156, 5.901, 1.039], [-2.078, 7.249, 1.039], [0.0, 5.901, 1.039], [2.078, 7.249, 1.039], [0.0, 10.455, 3.117], [0.0, 4.554, 3.117], [2.078, 2.951, 3.117], [2.078, 8.852, 3.117], [4.156, 5.901, 5.194], [-2.078, 7.249, 5.194], [0.0, 5.901, 5.194], [2.078, 7.249, 5.194], [-0.002, 10.442, 7.253], [-0.002, 4.54, 7.253], [2.076, 8.836, 7.297], [-2.079, 8.836, 7.297], [-0.015, 11.781, 9.324], [-0.015, 5.88, 9.324], [2.071, 7.23, 9.381], [-2.084, 7.231, 9.381], [-0.003, 10.434, 11.402], [-0.003, 4.533, 11.402], [-2.095, 8.797, 11.589], [2.061, 8.796, 11.589], [-3.016, 6.454, 12.712], [1.14, 6.453, 12.712], [-0.912, 10.783, 14.02], [-0.912, 4.882, 14.019], [-0.986, 7.847, 14.06], [-0.987, 1.946, 14.06], [1.143, 3.398, 15.407], [1.143, 9.3, 15.407], [-3.003, 6.34, 15.504], [1.152, 6.34, 15.504], [-0.924, 4.841, 16.873], [-0.899, 7.819, 16.903], [-0.924, 10.743, 16.873], [-0.899, 1.918, 16.903], [-2.995, 6.325, 18.296], [1.16, 3.373, 18.295], [1.16, 6.325, 18.296], [1.16, 9.274, 18.295], [-0.902, 1.908, 19.688], [-0.927, 4.832, 19.718], [-0.902, 7.81, 19.688], [-0.927, 10.733, 19.718]]}}, {"contact_face": "(110)", "contact_strains_percent": [1.6, 1.2], "area_angstrom2": 73.6, "formula": "Ag47Al18As38In21", "electron_barrier_eV": 0.69, "hole_barrier_eV": 0.67, "interface_energy_J_per_m2": 0.8, "rough_electron_barriers_at_the_semiconductors_upper_and_lower_faces_from_the_field_in_its_middle_eV": [0.62, 0.75], "k_mesh": [4, 4, 1], "largest_force_eV_per_angstrom": 0.038, "relaxation_settled": true, "thickest_mixed_layer_angstrom": 0.0, "contact_atoms": 47, "contact_atoms_over_3.6_angstrom_from_the_semiconductors": 27, "structure_from_the_learned_potential": {"lattice_angstrom": [[4.156, 5.901, 0.0], [-8.311, 5.901, 0.0], [2.449, -2.404, 38.02]], "species": ["Ag", "Ag", "Ag", "Ag", "Ag", "Ag", "Ag", "Ag", "Ag", "Ag", "Ag", "Ag", "Ag", "Ag", "Ag", "In", "In", "As", "As", "In", "As", "As", "Al", "As", "Al", "Al", "As", "As", "As", "In", "As", "In", "In", "Al", "Al", "Al", "As", "As", "As", "As", "As", "As", "In", "In", "In", "Al", "As", "Al", "As", "Al", "As", "As", "As", "As", "In", "In", "In", "Al", "As", "Al", "As", "Al", "As", "As", "As", "As", "In", "In", "In", "Al", "As", "Al", "As", "Al", "As", "As", "As", "As", "In", "In", "In", "Al", "Al", "Al", "As", "As", "As", "In", "As", "As", "In", "Ag", "In", "Ag", "Ag", "Ag", "Ag", "Ag", "Ag", "Ag", "Ag", "Ag", "Ag", "Ag", "Ag", "Ag", "Ag", "Ag", "Ag", "Ag", "Ag", "Ag", "Ag", "Ag", "Ag", "Ag", "Ag", "Ag", "Ag", "Ag", "Ag", "Ag", "Ag", "Ag"], "cartesian_positions_angstrom": [[-0.481, 1.268, -17.49], [0.878, 6.189, -17.508], [-1.905, 5.226, -17.462], [-3.27, 9.138, -17.361], [-4.641, 4.276, -17.419], [-6.046, 8.103, -17.192], [-1.174, 7.74, -16.159], [-2.543, 2.738, -16.13], [2.959, 4.723, -16.04], [0.166, 3.779, -15.969], [-6.656, 5.616, -15.784], [-4.014, 6.745, -15.743], [-0.466, 1.187, -14.682], [0.899, 6.373, -14.632], [-1.812, 5.565, -14.578], [-6.101, 8.454, -14.0], [-2.046, 8.766, -13.77], [-4.236, 4.761, -13.601], [-4.153, 10.421, -13.601], [-2.262, 2.984, -13.324], [0.137, 4.282, -13.183], [-6.216, 7.244, -11.571], [-4.126, 11.756, -11.472], [-2.054, 7.28, -11.523], [-4.142, 5.914, -11.419], [-0.012, 5.885, -11.312], [2.078, 7.199, -11.336], [-4.146, 10.448, -9.378], [-4.147, 4.568, -9.347], [-6.233, 8.844, -9.448], [0.002, 4.542, -9.269], [-2.063, 8.853, -9.394], [-2.078, 2.965, -9.284], [-4.139, 11.792, -7.284], [-4.161, 5.913, -7.269], [-0.006, 5.916, -7.234], [-6.233, 7.266, -7.318], [-2.079, 7.261, -7.291], [2.086, 7.226, -7.249], [-4.156, 4.554, -5.194], [-4.156, 10.455, -5.194], [0.0, 4.554, -5.194], [-2.078, 8.852, -5.194], [2.078, 2.951, -5.194], [-2.078, 2.951, -5.194], [-4.156, 5.901, -3.117], [-2.078, 7.249, -3.117], [4.156, 5.901, -3.117], [-6.233, 7.249, -3.117], [0.0, 5.901, -3.117], [2.078, 7.249, -3.117], [-4.156, 4.554, -1.039], [-4.156, 10.455, -1.039], [0.0, 4.554, -1.039], [-2.078, 8.852, -1.039], [2.078, 2.951, -1.039], [-2.078, 2.951, -1.039], [-4.156, 5.901, 1.039], [-2.078, 7.249, 1.039], [4.156, 5.901, 1.039], [-6.233, 7.249, 1.039], [0.0, 5.901, 1.039], [2.078, 7.249, 1.039], [-4.156, 4.554, 3.117], [-4.156, 10.455, 3.117], [0.0, 4.554, 3.117], [-2.078, 8.852, 3.117], [-6.233, 8.852, 3.117], [-2.078, 2.951, 3.117], [-4.156, 5.901, 5.194], [-2.078, 7.249, 5.194], [4.156, 5.901, 5.194], [-6.233, 7.249, 5.194], [0.0, 5.901, 5.194], [2.078, 7.249, 5.194], [-0.022, 4.516, 7.221], [-4.136, 10.462, 7.261], [-4.148, 4.553, 7.283], [-6.22, 8.874, 7.257], [-2.097, 2.914, 7.325], [-2.077, 8.831, 7.304], [-0.052, 5.809, 9.292], [-4.149, 11.826, 9.311], [-4.262, 5.884, 9.36], [-6.256, 7.328, 9.369], [2.021, 7.174, 9.415], [-2.085, 7.253, 9.514], [-1.435, 9.629, 11.047], [-0.066, 4.276, 11.269], [-3.943, 10.547, 11.399], [-6.017, 8.87, 11.533], [-3.688, 5.673, 11.981], [-1.988, 2.173, 11.906], [-0.898, 6.862, 12.013], [-0.095, 0.397, 13.347], [1.258, 5.422, 13.34], [-2.966, 8.202, 13.387], [-4.253, 3.284, 13.484], [-1.518, 4.448, 13.513], [-5.651, 7.111, 13.551], [0.608, 2.826, 14.761], [-5.005, 9.69, 14.784], [-2.131, 1.872, 14.81], [-6.371, 4.697, 14.843], [-3.601, 5.737, 14.91], [-0.834, 6.821, 14.916], [-5.677, 7.197, 16.354], [-1.493, 4.311, 16.335], [-0.111, 0.353, 16.211], [-2.937, 8.202, 16.303], [-4.262, 3.304, 16.362], [1.269, 5.299, 16.195], [-6.371, 4.742, 17.716], [-2.194, 1.856, 17.698], [-4.986, 9.692, 17.666], [-3.594, 5.732, 17.825], [-0.824, 6.755, 17.76], [0.568, 2.828, 17.68], [-2.91, 8.174, 19.182], [1.267, 5.286, 19.065], [-5.666, 7.212, 19.205], [-4.274, 3.283, 19.271], [-1.519, 4.32, 19.257], [-0.141, 0.37, 19.075]]}, "structure_relaxed_in_r2scan": {"lattice_angstrom": [[4.156, 5.901, 0.0], [-8.311, 5.901, 0.0], [2.486, -2.372, 38.034]], "species": ["Ag", "Ag", "Ag", "Ag", "Ag", "Ag", "Ag", "Ag", "Ag", "Ag", "Ag", "Ag", "Ag", "Ag", "Ag", "In", "In", "As", "As", "In", "As", "As", "Al", "As", "Al", "Al", "As", "As", "As", "In", "As", "In", "In", "Al", "Al", "Al", "As", "As", "As", "As", "As", "As", "In", "In", "In", "Al", "As", "Al", "As", "Al", "As", "As", "As", "As", "In", "In", "In", "Al", "As", "Al", "As", "Al", "As", "As", "As", "As", "In", "In", "In", "Al", "As", "Al", "As", "Al", "As", "As", "As", "As", "In", "In", "In", "Al", "Al", "Al", "As", "As", "As", "In", "As", "As", "In", "Ag", "In", "Ag", "Ag", "Ag", "Ag", "Ag", "Ag", "Ag", "Ag", "Ag", "Ag", "Ag", "Ag", "Ag", "Ag", "Ag", "Ag", "Ag", "Ag", "Ag", "Ag", "Ag", "Ag", "Ag", "Ag", "Ag", "Ag", "Ag", "Ag", "Ag", "Ag", "Ag"], "cartesian_positions_angstrom": [[-0.496, 1.26, -17.51], [0.873, 6.175, -17.527], [-1.918, 5.212, -17.485], [-3.297, 9.118, -17.375], [-4.66, 4.259, -17.421], [-6.069, 8.082, -17.178], [-1.176, 7.712, -16.213], [-2.54, 2.735, -16.151], [2.947, 4.723, -16.065], [0.166, 3.777, -15.98], [-6.672, 5.597, -15.832], [-4.02, 6.693, -15.793], [-0.436, 1.19, -14.712], [0.935, 6.377, -14.639], [-1.799, 5.586, -14.603], [-6.125, 8.49, -13.984], [-2.017, 8.722, -13.811], [-4.209, 4.755, -13.63], [-4.132, 10.427, -13.612], [-2.236, 2.947, -13.347], [0.113, 4.318, -13.155], [-6.217, 7.247, -11.553], [-4.128, 11.756, -11.478], [-2.052, 7.297, -11.485], [-4.124, 5.918, -11.443], [-0.016, 5.9, -11.282], [2.08, 7.208, -11.302], [-4.149, 10.454, -9.37], [-4.147, 4.576, -9.351], [-6.228, 8.844, -9.448], [0.008, 4.539, -9.251], [-2.063, 8.864, -9.387], [-2.078, 2.972, -9.283], [-4.143, 11.799, -7.283], [-4.158, 5.915, -7.273], [-0.004, 5.92, -7.23], [-6.231, 7.273, -7.313], [-2.078, 7.271, -7.286], [2.083, 7.239, -7.242], [-4.156, 4.554, -5.194], [-4.156, 10.455, -5.194], [0.0, 4.554, -5.194], [-2.078, 8.852, -5.194], [2.078, 2.951, -5.194], [-2.078, 2.951, -5.194], [-4.156, 5.901, -3.117], [-2.078, 7.249, -3.117], [4.156, 5.901, -3.117], [-6.233, 7.249, -3.117], [0.0, 5.901, -3.117], [2.078, 7.249, -3.117], [-4.156, 4.554, -1.039], [-4.156, 10.455, -1.039], [0.0, 4.554, -1.039], [-2.078, 8.852, -1.039], [2.078, 2.951, -1.039], [-2.078, 2.951, -1.039], [-4.156, 5.901, 1.039], [-2.078, 7.249, 1.039], [4.156, 5.901, 1.039], [-6.233, 7.249, 1.039], [0.0, 5.901, 1.039], [2.078, 7.249, 1.039], [-4.156, 4.554, 3.117], [-4.156, 10.455, 3.117], [0.0, 4.554, 3.117], [-2.078, 8.852, 3.117], [-6.233, 8.852, 3.117], [-2.078, 2.951, 3.117], [-4.156, 5.901, 5.194], [-2.078, 7.249, 5.194], [4.156, 5.901, 5.194], [-6.233, 7.249, 5.194], [0.0, 5.901, 5.194], [2.078, 7.249, 5.194], [-0.018, 4.516, 7.208], [-4.131, 10.453, 7.251], [-4.152, 4.544, 7.27], [-6.217, 8.873, 7.258], [-2.09, 2.92, 7.312], [-2.076, 8.819, 7.306], [-0.043, 5.804, 9.288], [-4.139, 11.825, 9.308], [-4.268, 5.879, 9.355], [-6.253, 7.334, 9.353], [2.03, 7.177, 9.372], [-2.083, 7.241, 9.518], [-1.434, 9.624, 11.062], [-0.084, 4.305, 11.274], [-3.942, 10.562, 11.409], [-6.01, 8.845, 11.566], [-3.688, 5.692, 11.985], [-2.037, 2.15, 11.891], [-0.907, 6.87, 12.049], [-0.108, 0.397, 13.384], [1.261, 5.414, 13.359], [-2.968, 8.177, 13.444], [-4.247, 3.286, 13.514], [-1.548, 4.437, 13.53], [-5.65, 7.094, 13.582], [0.61, 2.831, 14.763], [-5.009, 9.694, 14.78], [-2.137, 1.866, 14.816], [-6.384, 4.696, 14.864], [-3.599, 5.738, 14.931], [-0.834, 6.809, 14.933], [-5.678, 7.198, 16.372], [-1.496, 4.298, 16.353], [-0.106, 0.362, 16.235], [-2.938, 8.206, 16.324], [-4.254, 3.311, 16.387], [1.264, 5.307, 16.205], [-6.36, 4.751, 17.73], [-2.194, 1.862, 17.708], [-4.98, 9.708, 17.662], [-3.592, 5.746, 17.834], [-0.821, 6.758, 17.758], [0.575, 2.837, 17.69], [-2.893, 8.189, 19.18], [1.278, 5.298, 19.05], [-5.651, 7.237, 19.202], [-4.26, 3.294, 19.274], [-1.524, 4.336, 19.259], [-0.137, 0.39, 19.075]]}}, {"contact_face": "(100)", "contact_strains_percent": [1.2, -4.2], "area_angstrom2": 98.1, "formula": "Ag84Al24As52In28", "electron_barrier_eV": 0.52, "hole_barrier_eV": 0.84, "interface_energy_J_per_m2": 0.78, "k_mesh": [4, 2, 1], "largest_force_eV_per_angstrom": 0.018, "relaxation_settled": true, "thickest_mixed_layer_angstrom": 0.0, "contact_atoms": 84, "contact_atoms_over_3.6_angstrom_from_the_semiconductors": 60, "structure_from_the_learned_potential": {"lattice_angstrom": [[8.311, 0.0, 0.0], [0.0, 11.803, 0.0], [2.067, 0.033, 42.289]], "species": ["Ag", "Ag", "Ag", "Ag", "Ag", "Ag", "Ag", "Ag", "Ag", "Ag", "Ag", "Ag", "Ag", "Ag", "Ag", "Ag", "Ag", "Ag", "Ag", "Ag", "Ag", "Ag", "Ag", "Ag", "As", "As", "As", "As", "In", "In", "In", "In", "Al", "Al", "Al", "Al", "As", "As", "As", "As", "As", "As", "As", "As", "In", "In", "In", "In", "Al", "Al", "Al", "Al", "As", "As", "As", "As", "As", "As", "As", "As", "In", "In", "In", "In", "Al", "As", "Al", "As", "Al", "As", "Al", "As", "As", "As", "As", "As", "In", "In", "In", "In", "Al", "As", "Al", "As", "Al", "As", "Al", "As", "As", "As", "As", "As", "In", "In", "In", "In", "Al", "As", "Al", "As", "Al", "As", "Al", "As", "As", "As", "As", "As", "In", "In", "In", "In", "Al", "Al", "Al", "Al", "As", "As", "As", "As", "As", "As", "As", "As", "In", "In", "In", "In", "Ag", "Ag", "Ag", "Ag", "Ag", "Ag", "Ag", "Ag", "Ag", "Ag", "Ag", "Ag", "Ag", "Ag", "Ag", "Ag", "Ag", "Ag", "Ag", "Ag", "Ag", "Ag", "Ag", "Ag", "Ag", "Ag", "Ag", "Ag", "Ag", "Ag", "Ag", "Ag", "Ag", "Ag", "Ag", "Ag", "Ag", "Ag", "Ag", "Ag", "Ag", "Ag", "Ag", "Ag", "Ag", "Ag", "Ag", "Ag", "Ag", "Ag", "Ag", "Ag", "Ag", "Ag", "Ag", "Ag", "Ag", "Ag", "Ag", "Ag"], "cartesian_positions_angstrom": [[5.223, 4.054, -17.971], [1.068, 4.055, -17.971], [3.114, 9.955, -17.971], [7.27, 9.954, -17.971], [3.12, 5.994, -17.965], [1.062, 11.894, -17.965], [5.219, 11.894, -17.964], [7.274, 5.994, -17.964], [5.187, 7.928, -17.95], [1.031, 7.927, -17.95], [7.306, 2.026, -17.95], [3.15, 2.025, -17.95], [7.308, 4.031, -15.938], [1.031, 9.935, -15.938], [3.152, 4.033, -15.938], [5.186, 9.934, -15.937], [1.097, 2.039, -15.911], [5.251, 2.039, -15.91], [3.086, 7.941, -15.907], [7.242, 7.942, -15.907], [7.316, 11.95, -15.678], [3.16, 11.95, -15.678], [5.18, 6.05, -15.678], [1.024, 6.049, -15.678], [4.336, 4.637, -13.527], [3.99, 10.533, -13.525], [8.146, 10.533, -13.526], [0.18, 4.637, -13.526], [6.388, 2.942, -13.496], [1.937, 8.838, -13.496], [2.233, 2.942, -13.496], [6.092, 8.839, -13.495], [4.115, 5.89, -11.418], [0.052, 11.79, -11.419], [4.208, 11.79, -11.419], [8.271, 5.89, -11.418], [6.187, 7.233, -11.44], [2.031, 7.233, -11.441], [6.293, 1.333, -11.443], [2.137, 1.333, -11.443], [0.029, 10.455, -9.343], [8.294, 4.553, -9.343], [4.184, 10.455, -9.343], [4.138, 4.553, -9.343], [6.258, 8.855, -9.354], [2.102, 8.855, -9.354], [2.063, 2.953, -9.356], [6.218, 2.953, -9.355], [4.156, 5.9, -7.264], [0.003, 11.802, -7.264], [0.001, 5.9, -7.264], [4.158, 11.802, -7.264], [6.238, 7.246, -7.28], [6.234, 1.345, -7.28], [2.082, 7.246, -7.28], [2.079, 1.345, -7.28], [8.311, 10.455, -5.194], [8.311, 4.554, -5.194], [4.156, 10.455, -5.194], [4.156, 4.554, -5.194], [6.233, 8.852, -5.194], [6.233, 2.951, -5.194], [2.078, 8.852, -5.194], [2.078, 2.951, -5.194], [8.311, 0.0, -3.117], [6.233, 7.249, -3.117], [8.311, 5.901, -3.117], [6.233, 1.348, -3.117], [4.156, 0.0, -3.117], [2.078, 7.249, -3.117], [4.156, 5.901, -3.117], [2.078, 1.348, -3.117], [8.311, 10.455, -1.039], [8.311, 4.554, -1.039], [4.156, 10.455, -1.039], [4.156, 4.554, -1.039], [6.233, 8.852, -1.039], [6.233, 2.951, -1.039], [2.078, 8.852, -1.039], [2.078, 2.951, -1.039], [8.311, 0.0, 1.039], [6.233, 7.249, 1.039], [8.311, 5.901, 1.039], [6.233, 1.348, 1.039], [4.156, 0.0, 1.039], [2.078, 7.249, 1.039], [4.156, 5.901, 1.039], [2.078, 1.348, 1.039], [8.311, 10.455, 3.117], [8.311, 4.554, 3.117], [4.156, 10.455, 3.117], [4.156, 4.554, 3.117], [6.233, 8.852, 3.117], [6.233, 2.951, 3.117], [2.078, 8.852, 3.117], [2.078, 2.951, 3.117], [8.311, 0.0, 5.194], [6.233, 7.249, 5.194], [8.311, 5.901, 5.194], [6.233, 1.348, 5.194], [4.156, 0.0, 5.194], [2.078, 7.249, 5.194], [4.156, 5.901, 5.194], [2.078, 1.348, 5.194], [4.13, 10.452, 7.269], [4.176, 4.551, 7.269], [0.02, 4.551, 7.269], [8.286, 10.452, 7.269], [6.21, 8.852, 7.275], [2.055, 8.852, 7.275], [6.249, 2.95, 7.276], [2.093, 2.951, 7.276], [4.192, 5.887, 9.342], [0.037, 5.886, 9.343], [4.105, 11.788, 9.342], [8.261, 11.788, 9.343], [2.122, 7.231, 9.361], [6.278, 7.231, 9.362], [2.019, 1.33, 9.362], [6.175, 1.329, 9.363], [3.963, 4.626, 11.446], [8.118, 4.626, 11.447], [4.331, 10.528, 11.447], [0.178, 10.528, 11.447], [6.386, 8.829, 11.425], [1.908, 2.926, 11.426], [6.064, 2.926, 11.426], [2.231, 8.826, 11.427], [3.137, 6.089, 13.572], [5.17, 11.987, 13.573], [7.292, 6.084, 13.577], [1.017, 11.986, 13.574], [1.013, 4.076, 13.853], [5.166, 4.074, 13.853], [7.294, 9.978, 13.853], [7.231, 2.07, 13.835], [3.075, 2.071, 13.835], [3.139, 9.974, 13.854], [1.074, 7.972, 13.838], [5.234, 7.973, 13.838], [5.173, 2.058, 15.865], [1.018, 2.06, 15.866], [3.136, 7.959, 15.866], [7.291, 7.961, 15.866], [5.202, 6.024, 15.884], [3.106, 11.927, 15.884], [1.045, 6.024, 15.885], [7.253, 4.088, 15.886], [5.211, 9.992, 15.887], [7.264, 11.927, 15.886], [3.097, 4.09, 15.887], [1.055, 9.99, 15.887], [5.187, 4.049, 17.986], [1.032, 4.049, 17.986], [7.276, 6.028, 18.005], [5.202, 7.992, 17.99], [3.12, 6.028, 18.005], [1.046, 7.991, 17.991], [7.279, 9.951, 17.986], [5.19, 11.93, 18.005], [3.123, 9.951, 17.986], [1.035, 11.93, 18.005], [7.264, 2.09, 17.991], [3.109, 2.09, 17.99], [5.195, 6.02, 20.103], [1.039, 6.02, 20.103], [7.273, 7.994, 20.103], [5.195, 9.956, 20.103], [3.117, 7.994, 20.103], [1.04, 9.956, 20.103], [7.273, 11.921, 20.103], [5.195, 2.093, 20.103], [3.117, 11.921, 20.103], [1.04, 2.093, 20.103], [7.273, 4.055, 20.103], [3.117, 4.055, 20.103], [5.188, 7.992, 22.214], [1.033, 7.991, 22.215], [7.268, 9.952, 22.22], [5.201, 11.929, 22.201], [3.112, 9.951, 22.22], [1.045, 11.93, 22.201], [7.282, 2.09, 22.215], [5.202, 4.05, 22.22], [3.126, 2.09, 22.215], [1.047, 4.051, 22.22], [7.27, 6.029, 22.201], [3.114, 6.029, 22.201]]}, "structure_relaxed_in_r2scan": {"lattice_angstrom": [[8.311, 0.0, 0.0], [0.0, 11.803, 0.0], [2.065, 0.032, 42.239]], "species": ["Ag", "Ag", "Ag", "Ag", "Ag", "Ag", "Ag", "Ag", "Ag", "Ag", "Ag", "Ag", "Ag", "Ag", "Ag", "Ag", "Ag", "Ag", "Ag", "Ag", "Ag", "Ag", "Ag", "Ag", "As", "As", "As", "As", "In", "In", "In", "In", "Al", "Al", "Al", "Al", "As", "As", "As", "As", "As", "As", "As", "As", "In", "In", "In", "In", "Al", "Al", "Al", "Al", "As", "As", "As", "As", "As", "As", "As", "As", "In", "In", "In", "In", "Al", "As", "Al", "As", "Al", "As", "Al", "As", "As", "As", "As", "As", "In", "In", "In", "In", "Al", "As", "Al", "As", "Al", "As", "Al", "As", "As", "As", "As", "As", "In", "In", "In", "In", "Al", "As", "Al", "As", "Al", "As", "Al", "As", "As", "As", "As", "As", "In", "In", "In", "In", "Al", "Al", "Al", "Al", "As", "As", "As", "As", "As", "As", "As", "As", "In", "In", "In", "In", "Ag", "Ag", "Ag", "Ag", "Ag", "Ag", "Ag", "Ag", "Ag", "Ag", "Ag", "Ag", "Ag", "Ag", "Ag", "Ag", "Ag", "Ag", "Ag", "Ag", "Ag", "Ag", "Ag", "Ag", "Ag", "Ag", "Ag", "Ag", "Ag", "Ag", "Ag", "Ag", "Ag", "Ag", "Ag", "Ag", "Ag", "Ag", "Ag", "Ag", "Ag", "Ag", "Ag", "Ag", "Ag", "Ag", "Ag", "Ag", "Ag", "Ag", "Ag", "Ag", "Ag", "Ag", "Ag", "Ag", "Ag", "Ag", "Ag", "Ag"], "cartesian_positions_angstrom": [[5.222, 4.053, -17.959], [1.066, 4.053, -17.959], [3.114, 9.954, -17.959], [7.269, 9.954, -17.959], [3.12, 5.989, -17.962], [1.06, 11.89, -17.964], [5.215, 11.89, -17.963], [7.276, 5.989, -17.962], [5.189, 7.928, -17.942], [1.033, 7.928, -17.942], [7.302, 2.027, -17.943], [3.147, 2.027, -17.942], [7.31, 4.027, -15.957], [1.026, 9.93, -15.958], [3.154, 4.027, -15.957], [5.181, 9.929, -15.958], [1.104, 2.025, -15.911], [5.26, 2.025, -15.911], [3.076, 7.927, -15.909], [7.231, 7.927, -15.909], [7.322, 11.95, -15.701], [3.167, 11.95, -15.701], [5.169, 6.05, -15.7], [1.013, 6.05, -15.7], [4.33, 4.636, -13.531], [3.994, 10.533, -13.532], [8.15, 10.533, -13.532], [0.174, 4.635, -13.531], [6.378, 2.94, -13.505], [1.945, 8.838, -13.506], [2.223, 2.94, -13.506], [6.1, 8.838, -13.506], [4.115, 5.893, -11.426], [0.05, 11.794, -11.428], [4.206, 11.793, -11.428], [8.27, 5.893, -11.426], [6.187, 7.241, -11.436], [2.032, 7.241, -11.436], [6.289, 1.34, -11.438], [2.134, 1.34, -11.438], [0.024, 10.457, -9.344], [8.295, 4.555, -9.344], [4.18, 10.457, -9.344], [4.139, 4.555, -9.344], [6.255, 8.86, -9.364], [2.099, 8.86, -9.364], [2.064, 2.958, -9.365], [6.22, 2.957, -9.365], [4.157, 5.905, -7.27], [0.003, 11.807, -7.27], [0.001, 5.905, -7.27], [4.159, 11.807, -7.27], [6.237, 7.257, -7.28], [6.234, 1.356, -7.28], [2.081, 7.257, -7.28], [2.079, 1.356, -7.28], [8.311, 10.455, -5.194], [8.311, 4.554, -5.194], [4.156, 10.455, -5.194], [4.156, 4.554, -5.194], [6.233, 8.852, -5.194], [6.233, 2.951, -5.194], [2.078, 8.852, -5.194], [2.078, 2.951, -5.194], [8.311, 0.0, -3.117], [6.233, 7.249, -3.117], [8.311, 5.901, -3.117], [6.233, 1.348, -3.117], [4.156, 0.0, -3.117], [2.078, 7.249, -3.117], [4.156, 5.901, -3.117], [2.078, 1.348, -3.117], [8.311, 10.455, -1.039], [8.311, 4.554, -1.039], [4.156, 10.455, -1.039], [4.156, 4.554, -1.039], [6.233, 8.852, -1.039], [6.233, 2.951, -1.039], [2.078, 8.852, -1.039], [2.078, 2.951, -1.039], [8.311, 0.0, 1.039], [6.233, 7.249, 1.039], [8.311, 5.901, 1.039], [6.233, 1.348, 1.039], [4.156, 0.0, 1.039], [2.078, 7.249, 1.039], [4.156, 5.901, 1.039], [2.078, 1.348, 1.039], [8.311, 10.455, 3.117], [8.311, 4.554, 3.117], [4.156, 10.455, 3.117], [4.156, 4.554, 3.117], [6.233, 8.852, 3.117], [6.233, 2.951, 3.117], [2.078, 8.852, 3.117], [2.078, 2.951, 3.117], [8.311, 0.0, 5.194], [6.233, 7.249, 5.194], [8.311, 5.901, 5.194], [6.233, 1.348, 5.194], [4.156, 0.0, 5.194], [2.078, 7.249, 5.194], [4.156, 5.901, 5.194], [2.078, 1.348, 5.194], [4.132, 10.449, 7.265], [4.173, 4.548, 7.266], [0.017, 4.548, 7.266], [8.288, 10.449, 7.265], [6.213, 8.849, 7.283], [2.057, 8.85, 7.283], [6.248, 2.948, 7.283], [2.092, 2.948, 7.283], [4.193, 5.884, 9.351], [0.037, 5.884, 9.351], [4.108, 11.786, 9.35], [8.264, 11.785, 9.35], [2.121, 7.234, 9.36], [6.277, 7.234, 9.36], [2.024, 1.333, 9.359], [6.18, 1.333, 9.36], [3.969, 4.625, 11.456], [8.125, 4.625, 11.456], [4.33, 10.527, 11.456], [0.176, 10.527, 11.456], [6.382, 8.828, 11.435], [1.917, 2.925, 11.436], [6.073, 2.925, 11.436], [2.226, 8.826, 11.436], [3.148, 6.082, 13.61], [5.156, 11.983, 13.61], [7.303, 6.08, 13.612], [1.002, 11.983, 13.61], [1.01, 4.064, 13.883], [5.164, 4.064, 13.883], [7.295, 9.966, 13.883], [7.218, 2.054, 13.843], [3.062, 2.054, 13.843], [3.139, 9.964, 13.883], [1.086, 7.955, 13.845], [5.243, 7.956, 13.844], [5.174, 2.058, 15.869], [1.019, 2.059, 15.869], [3.132, 7.96, 15.87], [7.287, 7.96, 15.87], [5.199, 6.02, 15.894], [3.107, 11.921, 15.894], [1.043, 6.02, 15.895], [7.253, 4.085, 15.887], [5.208, 9.988, 15.887], [7.263, 11.922, 15.894], [3.098, 4.086, 15.887], [1.052, 9.987, 15.887], [5.19, 4.044, 17.982], [1.034, 4.044, 17.983], [7.271, 6.029, 18.001], [5.192, 7.991, 17.983], [3.116, 6.029, 18.001], [1.037, 7.991, 17.983], [7.274, 9.945, 17.983], [5.192, 11.931, 18.001], [3.118, 9.945, 17.982], [1.036, 11.931, 18.001], [7.271, 2.09, 17.983], [3.115, 2.09, 17.983], [5.193, 6.016, 20.088], [1.038, 6.016, 20.088], [7.271, 7.992, 20.087], [5.194, 9.955, 20.087], [3.116, 7.993, 20.087], [1.038, 9.955, 20.087], [7.272, 11.917, 20.088], [5.194, 2.091, 20.087], [3.116, 11.917, 20.088], [1.038, 2.091, 20.087], [7.271, 4.054, 20.087], [3.116, 4.054, 20.087], [5.194, 7.991, 22.189], [1.039, 7.991, 22.189], [7.269, 9.945, 22.191], [5.195, 11.93, 22.172], [3.113, 9.945, 22.191], [1.04, 11.93, 22.172], [7.272, 2.09, 22.188], [5.197, 4.044, 22.191], [3.116, 2.09, 22.188], [1.042, 4.044, 22.191], [7.271, 6.029, 22.172], [3.115, 6.029, 22.172]]}}, {"contact_face": "(100)", "contact_strains_percent": [1.6, -4.6], "area_angstrom2": 49.0, "formula": "Ag44Al12As26In14", "electron_barrier_eV": 0.82, "hole_barrier_eV": 0.54, "interface_energy_J_per_m2": 0.74, "k_mesh": [4, 4, 1], "largest_force_eV_per_angstrom": 0.042, "relaxation_settled": true, "thickest_mixed_layer_angstrom": 0.0, "contact_atoms": 44, "contact_atoms_over_3.6_angstrom_from_the_semiconductors": 30, "structure_from_the_learned_potential": {"lattice_angstrom": [[0.0, 5.901, 0.0], [-8.311, 0.0, 0.0], [-3.351, -0.097, 42.776]], "species": ["Ag", "Ag", "Ag", "Ag", "Ag", "Ag", "Ag", "Ag", "Ag", "Ag", "Ag", "Ag", "As", "As", "In", "In", "Al", "Al", "As", "As", "As", "As", "In", "In", "Al", "Al", "As", "As", "As", "As", "In", "In", "Al", "As", "Al", "As", "As", "As", "In", "In", "Al", "As", "Al", "As", "As", "As", "In", "In", "Al", "As", "Al", "As", "As", "As", "In", "In", "Al", "Al", "As", "As", "As", "As", "In", "In", "Ag", "Ag", "Ag", "Ag", "Ag", "Ag", "Ag", "Ag", "Ag", "Ag", "Ag", "Ag", "Ag", "Ag", "Ag", "Ag", "Ag", "Ag", "Ag", "Ag", "Ag", "Ag", "Ag", "Ag", "Ag", "Ag", "Ag", "Ag", "Ag", "Ag", "Ag", "Ag"], "cartesian_positions_angstrom": [[-4.316, 0.723, -18.066], [-7.1, 0.773, -18.05], [-4.319, 3.726, -18.036], [-1.539, 0.806, -18.019], [-1.543, 3.814, -17.989], [-7.094, 3.783, -17.994], [-5.717, 2.133, -16.05], [-2.935, 2.207, -16.019], [-0.147, 5.45, -15.889], [-2.93, 5.251, -15.86], [-5.692, 5.161, -15.829], [-0.166, 2.402, -15.816], [-4.157, 4.621, -13.543], [0.005, 4.608, -13.47], [-2.055, 2.972, -13.514], [-6.253, 2.969, -13.497], [-4.148, 5.897, -11.427], [-0.004, 5.905, -11.388], [-2.08, 1.343, -11.458], [-6.227, 1.332, -11.452], [-4.153, 4.559, -9.347], [0.002, 4.552, -9.327], [-6.228, 2.954, -9.364], [-2.08, 2.953, -9.365], [-4.155, 5.901, -7.266], [0.0, 5.905, -7.26], [-6.231, 1.348, -7.281], [-2.078, 1.348, -7.281], [-4.156, 4.554, -5.194], [0.0, 4.554, -5.194], [-6.233, 2.951, -5.194], [-2.078, 2.951, -5.194], [-4.156, 0.0, -3.117], [-6.233, 1.348, -3.117], [0.0, 0.0, -3.117], [-2.078, 1.348, -3.117], [-4.156, 4.554, -1.039], [0.0, 4.554, -1.039], [-6.233, 2.951, -1.039], [-2.078, 2.951, -1.039], [-4.156, 0.0, 1.039], [-6.233, 1.348, 1.039], [0.0, 0.0, 1.039], [-2.078, 1.348, 1.039], [-4.156, 4.554, 3.117], [0.0, 4.554, 3.117], [-6.233, 2.951, 3.117], [-2.078, 2.951, 3.117], [-4.156, 0.0, 5.194], [-6.233, 1.348, 5.194], [0.0, 0.0, 5.194], [-2.078, 1.348, 5.194], [-8.31, 4.537, 7.248], [-4.163, 4.539, 7.25], [-2.083, 2.95, 7.295], [-6.236, 2.93, 7.299], [-0.051, 5.885, 9.302], [-4.121, 5.883, 9.307], [-2.087, 1.375, 9.405], [-6.241, 1.313, 9.423], [-0.159, 4.506, 11.352], [-4.02, 4.497, 11.359], [-6.249, 3.152, 11.461], [-2.088, 2.641, 11.779], [-4.864, 0.821, 12.315], [-7.73, 0.851, 12.331], [-3.522, 5.074, 14.141], [-0.757, 5.091, 14.149], [-6.297, 5.125, 14.277], [-6.281, 2.251, 14.278], [-3.485, 2.184, 14.284], [-0.774, 2.206, 14.307], [-2.136, 0.644, 16.311], [-2.138, 3.69, 16.33], [-4.895, 0.695, 16.33], [-7.684, 0.7, 16.335], [-4.9, 3.665, 16.345], [-7.681, 3.669, 16.351], [-6.288, 2.172, 18.431], [-3.513, 2.17, 18.421], [-0.755, 2.169, 18.422], [-6.289, 5.133, 18.45], [-3.52, 5.125, 18.458], [-0.748, 5.124, 18.46], [-4.901, 0.711, 20.546], [-2.134, 0.707, 20.546], [-7.674, 0.702, 20.545], [-4.902, 3.642, 20.538], [-2.134, 3.635, 20.54], [-7.672, 3.632, 20.538], [-3.517, 5.129, 22.629], [-0.748, 5.102, 22.62], [-6.281, 5.113, 22.625], [-3.518, 2.194, 22.672], [-0.751, 2.164, 22.657], [-6.279, 2.172, 22.658]]}, "structure_relaxed_in_r2scan": {"lattice_angstrom": [[0.0, 5.901, 0.0], [-8.311, 0.0, 0.0], [-3.377, -0.072, 42.781]], "species": ["Ag", "Ag", "Ag", "Ag", "Ag", "Ag", "Ag", "Ag", "Ag", "Ag", "Ag", "Ag", "As", "As", "In", "In", "Al", "Al", "As", "As", "As", "As", "In", "In", "Al", "Al", "As", "As", "As", "As", "In", "In", "Al", "As", "Al", "As", "As", "As", "In", "In", "Al", "As", "Al", "As", "As", "As", "In", "In", "Al", "As", "Al", "As", "As", "As", "In", "In", "Al", "Al", "As", "As", "As", "As", "In", "In", "Ag", "Ag", "Ag", "Ag", "Ag", "Ag", "Ag", "Ag", "Ag", "Ag", "Ag", "Ag", "Ag", "Ag", "Ag", "Ag", "Ag", "Ag", "Ag", "Ag", "Ag", "Ag", "Ag", "Ag", "Ag", "Ag", "Ag", "Ag", "Ag", "Ag", "Ag", "Ag"], "cartesian_positions_angstrom": [[-4.304, 0.696, -18.05], [-7.076, 0.755, -18.045], [-4.309, 3.718, -18.017], [-1.528, 0.795, -18.02], [-1.528, 3.822, -17.971], [-7.079, 3.778, -17.97], [-5.714, 2.116, -16.06], [-2.912, 2.199, -16.036], [-0.134, 5.496, -15.864], [-2.907, 5.243, -15.861], [-5.684, 5.149, -15.849], [-0.152, 2.425, -15.802], [-4.175, 4.601, -13.537], [-0.019, 4.614, -13.44], [-2.07, 2.976, -13.518], [-6.286, 2.979, -13.518], [-4.162, 5.895, -11.436], [-0.012, 5.912, -11.37], [-2.092, 1.342, -11.458], [-6.238, 1.338, -11.466], [-4.161, 4.562, -9.348], [-0.005, 4.548, -9.32], [-6.231, 2.957, -9.382], [-2.09, 2.958, -9.375], [-4.159, 5.906, -7.269], [-0.002, 5.91, -7.26], [-6.235, 1.358, -7.288], [-2.082, 1.357, -7.285], [-4.156, 4.554, -5.194], [0.0, 4.554, -5.194], [-6.233, 2.951, -5.194], [-2.078, 2.951, -5.194], [-4.156, 0.0, -3.117], [-6.233, 1.348, -3.117], [0.0, 0.0, -3.117], [-2.078, 1.348, -3.117], [-4.156, 4.554, -1.039], [0.0, 4.554, -1.039], [-6.233, 2.951, -1.039], [-2.078, 2.951, -1.039], [-4.156, 0.0, 1.039], [-6.233, 1.348, 1.039], [0.0, 0.0, 1.039], [-2.078, 1.348, 1.039], [-4.156, 4.554, 3.117], [0.0, 4.554, 3.117], [-6.233, 2.951, 3.117], [-2.078, 2.951, 3.117], [-4.156, 0.0, 5.194], [-6.233, 1.348, 5.194], [0.0, 0.0, 5.194], [-2.078, 1.348, 5.194], [-8.31, 4.536, 7.236], [-4.161, 4.536, 7.234], [-2.08, 2.949, 7.299], [-6.235, 2.935, 7.292], [-0.042, 5.884, 9.296], [-4.122, 5.88, 9.295], [-2.084, 1.372, 9.393], [-6.238, 1.322, 9.378], [-0.136, 4.491, 11.331], [-4.021, 4.482, 11.327], [-6.236, 3.099, 11.462], [-2.07, 2.648, 11.783], [-4.892, 0.767, 12.351], [-7.717, 0.807, 12.38], [-3.51, 5.071, 14.185], [-0.754, 5.084, 14.214], [-6.288, 5.112, 14.315], [-6.284, 2.244, 14.298], [-3.489, 2.177, 14.276], [-0.786, 2.196, 14.31], [-2.14, 0.653, 16.329], [-2.14, 3.666, 16.347], [-4.897, 0.712, 16.335], [-7.683, 0.714, 16.339], [-4.896, 3.648, 16.355], [-7.676, 3.654, 16.36], [-6.291, 2.174, 18.465], [-3.514, 2.168, 18.449], [-0.753, 2.171, 18.446], [-6.293, 5.14, 18.453], [-3.528, 5.13, 18.47], [-0.747, 5.124, 18.464], [-4.9, 0.719, 20.569], [-2.14, 0.71, 20.56], [-7.677, 0.697, 20.556], [-4.9, 3.652, 20.545], [-2.145, 3.643, 20.552], [-7.677, 3.641, 20.543], [-3.523, 5.14, 22.643], [-0.751, 5.099, 22.635], [-6.292, 5.117, 22.631], [-3.523, 2.216, 22.706], [-0.751, 2.171, 22.667], [-6.293, 2.189, 22.679]]}}], "run_times": ["structure search with the learned potential PET-MAD, 5 runs (84 to 188 atoms): 263 to 741 s each on 16 vCPUs (AMD EPYC, Intel Xeon).", "r²SCAN relaxation in our DFT code, 3 runs (84 to 124 atoms): 76 to 127 s each on 16 vCPUs (AMD EPYC).", "r²SCAN single point in our DFT code (84 atoms): 214 s on 16 vCPUs (AMD EPYC).", "r²SCAN single point in our DFT code, 2 runs (96 to 124 atoms): 137 to 268 s each on 16 vCPUs (AMD EPYC).", "r²SCAN relaxation in our DFT code (188 atoms): 376 s on 60 vCPUs (Intel Xeon).", "r²SCAN single point in our DFT code (188 atoms): 366 s on 60 vCPUs (Intel Xeon)."]}